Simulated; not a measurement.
{"formula": "ZnS", "space_group": "P6_3mc", "property": "point defect", "of": {"defect": "Cu on Zn's site", "site": ["Zn", "2b", "1/3", "2/3", 0.2499]}, "method": {"name": "r²SCAN supercell at one k-point, searched from several starting structures in PBEsol, corrected for its size, and set against HSE06's band edges, with the energies of the states that are stable or nearly so from a larger supercell of 112 atoms", "program": "VASP 6.6.1, with our DFT code for the band edges and the permittivity, and pydefect 0.10.1 for the correction", "known_error": "Twenty-four acceptors' levels were 0.26 eV from measured ones on average, and mostly too deep; formation energies were 0.5 eV off for Schottky and Frenkel pairs, nearly all in halides, and a like calculation of neutral oxygen vacancies was 0.8 eV off; those tests had no larger supercell, with which 21 acceptors' error fell from 0.22 to 0.16 eV."}, "notes": ["Where Cu has a partly filled d or f shell, its levels are less sure, since r²SCAN misplaces such a shell.", "Only the nearest neighbours are listed, so longer bonds may be left out. An element's sites are numbered in the order in which the structure lists them. HSE06 often makes so wide a gap too narrow, by a few tenths of an eV or, in the widest, by over 2 eV, so levels may lie further from one edge or both than is given, and one just inside the true gap may be missed. The edges' error also passes into the formation energies of charged states, and of those with a shallow or localised carrier.", "The remaining notes are on the crystal's structure and ground state.", "The gap in r²SCAN is typically 20 to 30% too narrow, by our tests."], "caution": "Some of these results are doubtful; see the notes after them.", "structure": {"cell": {"a": 3.809, "c": 12.466}, "sites": [["Zn", "2a", 0, 0, 0], ["Zn", "2b", "1/3", "2/3", 0.2499], ["S", "2a", 0, 0, 0.1871], ["S", "2b", "1/3", "2/3", 0.4375]], "relaxed_in": "r²SCAN", "starting_structure": "a measured one from the Crystallography Open Database"}, "values": {"host_band_gap_eV": 3.4, "stable_charges": [0, -1], "further_charges_may_be_stable": true, "transition_levels": [{"charges": "0/-1", "above_valence_band_eV": 1.16, "below_conduction_band_eV": 2.25}], "formation_energy_with_fermi_level_at_valence_band_top_eV": {"+2": 1.42, "0": 0.59, "-1": 1.75}, "formation_energy_with_fermi_level_in_mid_gap_eV": 0.05, "growth_for_these_energies": {"favours_the_defect": "most", "chemical_potentials_from_elements_at_0_K_eV": {"Cu": -0.2, "Zn": -1.59}, "in_equilibrium_with": ["solid CuS from the Materials Project"]}, "unpaired_electrons": {"0": 1, "-1": 0}, "capture_of_a_carrier": {"charge_before": 0, "captures": "electron", "zero_phonon_line_eV": 2.25, "relaxation_energy_eV": 0.24, "mean_phonon_energy_meV": 30, "huang_rhys_factor": 7.9, "classical_barrier_to_nonradiative_capture_eV": 4.29, "emission_peak_if_radiative_eV": 2.01, "emission_width_at_300_K_eV": 0.27}}, "measured": ["Measured on ZnS (phase not stated): defect level above the valence band 1.3 eV (for Cu, acceptor, approximate).", "Measured on ZnS (phase not stated): defect level above the valence band 1.15 eV (for Cu, singly charged activator (acceptor), optical).", "Measured on ZnS (zinc blende, F-43m): defect level above the valence band 1.2 eV (for Cu, acceptor).", "Measured on ZnS (phase not stated): defect level above the valence band 1250 meV, or 1.25 eV (for Cu, acceptor)."], "ground_state": {"method": "r²SCAN", "program": "our DFT code", "energy_above_hull_meV_per_atom": 0, "magnetic_order": "none"}, "notes_on_the_results": {"notes": ["Charges from +3 to −3 were calculated, in a supercell of 56 atoms whose images lie 10.1 Å apart. There, at one mean-value k-point, away from Γ, VASP relaxed 55 defect structures with PBEsol, and then, with r²SCAN, the best at each charge that the defect held. A relaxation stops, often at its first step in the second functional, once it is predicted to gain under 4 meV more in the first or 8 meV in the second, and that gain is counted. One that runs out of steps may have up to 50 meV left. The size correction (after Kumagai and Oba) uses a static permittivity of 8.4 to 8.6 by axis. Each of two sites of Zn had its own search through the charges. The numbers here are for the site Zn2, on which the defect costs least in r²SCAN, to within 0.05 eV, at a charge of 0.", "Aligned by the mean electrostatic potential, HSE06's valence-band top lies 0.46 eV below r²SCAN's, and its conduction-band bottom 0.20 eV above r²SCAN's, whose gap is 2.74 eV with the supercell's settings. Unless it is said below, a deep level stays put while those edges move, so its depth changes by that edge's shift.", "With r²SCAN, VASP also relaxed the states that are stable or nearly so in a larger supercell, of 112 atoms whose images lie 13.2 Å apart, and corrected them likewise. That changed their energies by −0.02 eV at +1, +0.04 eV at 0 and −0.02 eV at −1. The results include those changes, while the structures, the relaxation that follows a capture and any other state's energy are the first cell's. Counting from the valence-band top, the first cell alone gave (0/−1) at 1.21 eV.", "It isn't clear whether one of its orbitals shifts with a band edge from r²SCAN to HSE06, which leaves its donor level (between 3.04 and 3.41 eV below the conduction-band bottom) unsettled.", "At a charge of −1, it has 4 S at 2.31 Å, where Zn had 4 S at 2.34 Å. At a charge of 0, with one unpaired electron and 46% of the atoms' spin on one Cu, it has 4 S at 2.28 to 2.32 Å, where Zn had 4 S at 2.34 Å.", "At a charge of 0 the defect can capture an electron from the conduction-band bottom, which frees 2.25 eV. The atoms then move, by 1.5 amu^½ Å in mass-weighted distance, and give 0.24 eV to phonons, so the emission peaks at 2.01 eV. Of that relaxation, 0.12 eV is the correction for the cell's size, mostly for the ions' polarisation beyond it. The motion and its forces are only those within the cell. By the forces that set off that motion, the phonons' mean energy is 30 meV, and so the Huang–Rhys factor is 7.9. That makes the band 0.20 eV wide at half its height in the cold, and 0.27 eV at 300 K. The two states' parabolas cross 4.3 eV up, which is the classical barrier to capture without light. Any error in HSE06's gap passes into these energies. Stiff modes rule the phonons' mean energy, so the Huang–Rhys factor is a lower bound. In our tests in GaN, this method's emission peaks were 0.15 to 0.9 eV too low.", "The levels on the other site are only for information, and are from r²SCAN's energies in the first supercell, counted from HSE06's valence-band top. On Zn1 it costs 0.01 eV more in mid-gap, and has (0/−1) at 1.21 eV, though not all of that is settled.", "These numbers aren't settled, and are only for information. With the Fermi level at the valence-band top, the formation energy came out at 0.69 eV at a charge of +1.", "With the Fermi level at the valence-band top, the formation energy is 1.92 eV at a charge of +3. By these runs that charge is never stable, and in a larger cell the defect may not keep it.", "With the Fermi level less than 1.65 eV below the conduction-band bottom its energy is below zero, so it would form until it had pushed the Fermi level back.", "Another form of this crystal is 1 meV per atom lower, so this one may be unstable to a distortion that this supercell can't hold."]}, "run_times": {"this_property": ["Our DFT code, r²SCAN single point (8 atoms, 72 k-points): 7 s on 4 vCPUs (AMD EPYC).", "Our DFT code, HSE06 single point (8 atoms, 72 k-points): 16 s on 16 vCPUs (AMD EPYC).", "Our DFT code, r²SCAN single point with band energies (8 atoms, 192 k-points, bands at 4 k-points): 6 s on 4 vCPUs (AMD EPYC).", "Our DFT code, r²SCAN DFPT Γ-point phonons, permittivity and Born charges with their ground state (8 atoms, 147 k-points, further k-points of its own for the field's response): 23 s on 16 vCPUs (AMD EPYC).", "pydefect, finite-size charge corrections, 63 runs: 2 to 3 s each on 4 vCPUs, summing to 2.4 min.", "Its runs, timed or not, include those on the perfect crystal, and any on an element, but not those behind its hull of competing phases."]}}